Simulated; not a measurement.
{"formula": "Y2RuIrGa4", "space_group": "Amm2", "property": "optical response and colour of a metal", "method": {"name": "r²SCAN", "program": "dft", "known_error": "In our tests on 21 metals, its reflectance near 633 nm missed the measured one by 4 percentage points in the median, but by 19 to 28 in copper, TiN and AuAl₂, and in an earlier test by 38 in VN."}, "notes": ["The spectrum is that of independent particles, without local fields or spin–orbit coupling. The free electrons' damping isn't calculated, but taken as 0.1 eV. The transitions between bands are smeared by 0.1 eV, and their lifetimes, which would smooth peaks and dips, are left out.", "A reflectance is a flat surface's at normal incidence, and the colour is that of its mirror reflection in daylight. They and ε are means over polarisations. The film is free-standing and has that mean ε, and the sunlight is AM1.5G. The sphere is far smaller than the wavelength, and a value for a range is a mean over photon energy.", "The lowest plasmon is taken as the first energy at which ε₁ rises through zero with an ε₂ under 2, or under 5 if that zero is sharp. The strongest peak of energy loss can lie far higher. Over 8 eV ε₁ often grazes zero, so the plasmon can be many eV wide, and another zero could have counted. Its energy hasn't been tested against measurement."], "structure": {"cell": {"a": 6.721, "b": 4.276, "c": 10.151}, "sites": [["Y", "2a", 0, 0, 0], ["Y", "2b", 0.5, 0, 0.1582], ["Ru", "2a", 0, 0, 0.2822], ["Ir", "2b", 0.5, 0, 0.8735], ["Ga", "4c", 0.1939, 0, 0.7159], ["Ga", "4c", 0.3052, 0, 0.4382]], "relaxed_in": "r²SCAN", "starting_structure": "a calculated one from the Open Quantum Materials Database"}, "values": {"unscreened_plasma_energy_of_free_electrons_eV": 4.2, "least_unscreened_plasma_energy_over_polarisations_eV": 3.48, "polarisation_of_plasmon_and_onset": "along b", "lowest_plasmon_eV": 16.0, "interband_onset_eV": null, "reflectance_percent": {"450 nm": 47, "550 nm": 53, "633 nm": 53, "650 nm": 52}, "permittivity_at_633_nm": {"ε1": 0.61, "ε2": 15}, "interband_ε2": {"0.5 eV": 62, "0.75 eV": 40, "1 eV": 33, "1.25 eV": 27, "1.5 eV": 16, "2 eV": 15, "3 eV": 12, "5 eV": 8.9}, "colour_CIELAB": {"L*": 77, "a*": -2, "b*": 6, "C*": 6}, "sunlight_absorbed_by_an_opaque_piece_percent": 42, "daylight_through_a_10_nm_film_percent": 30, "width_of_hyperbolic_range_eV": 0.0, "absorption_of_a_small_sphere_in_water_um2_per_um3": {"400 to 700 nm": 19, "700 to 1350 nm": 6.1}, "mean_interband_ε2_from_800_to_2500_nm": 34}, "ground_state": {"method": "r²SCAN", "program": "dft", "energy_above_hull_meV_per_atom": 54, "magnetic_order": "none"}, "notes_on_the_results": {"notes": ["The free electrons' plasma energy is 4.20 eV (3.9 along a, 5.0 along b and 3.5 along c). The plasmon is given for light polarised along b, where the crystal conducts best. That polarisation's ε₁ first rises through zero at 2.95 eV, but with an ε₂ of 6.8 that is too damped to count as a plasmon. The lowest zero that is sharp, or has little loss, is the plasmon at 16.00 eV.", "For light polarised along b, the ε₂ of the transitions between bands is already over 1 at 0.3 eV, the lowest energy that is looked at, so no onset is given. A clear window, in which it stays under 1 just above the plasmon, is looked for only where the plasmon lies under 5 eV.", "At 633 nm, by axis, ε is 0.68 + 18i along a, −9.3 + 13i along b and 10 + 14i along c. Depending on the polarisation, it reflects 51% along a, 64% along b and 42% along c, a contrast of 22 points.", "The absorption of a small sphere of it in water has no strong, clear peak between 0.5 and 5 eV, but rises to 51 μm² per μm³ by 5 eV. The sphere's plasmon needs ε₁ near −3.5 and a small ε₂.", "From 2.91 eV to 5.32 eV, ε₁ is negative for one polarisation and positive for another, and that is the widest of several such stretches. But to count as hyperbolic it has to be larger in size than ε₂ in both, and no such range is 0.05 eV wide. Within that stretch it comes nearest at 3.68 eV, where ε is −0.17 + 11i along a, 2.5 + 6.6i along b and −3.0 + 11i along c."]}, "run_times": {"this_property": ["r²SCAN single point with independent-particle optics (8 atoms, 480 k-points, 240-point k-mesh for the optics, 120 bands, k·p interpolation between the k-points): 1.7 min on 4 vCPUs (AMD EPYC)."]}}